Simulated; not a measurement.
{"formula": "SrGeSe2", "space_group": "C2/c", "property": "relaxed structure and formation energy", "method": {"name": "r²SCAN+rVV10", "program": "dft"}, "notes": ["A learned potential took the relaxation's first steps, and DFT finished it. No distortion of lower symmetry was looked for, except any that an order of spins or orbitals brings, so the crystal may be unstable against one.", "The hull is built from a list of measured and predicted phases of these elements, in the same method. Most of those were relaxed by a learned potential and then loosely by DFT, which in a few left the potential's cell as it was.", "The formation energy is relative to fcc Sr (ferromagnetic in r²SCAN+rVV10, unlike the real metal; the moments lower that metal by about 8 meV per Sr atom), diamond Ge and trigonal Se.", "The gap in r²SCAN+rVV10 is typically 20 to 30% too narrow, by our tests."], "structure": {"cell": {"a": 8.542, "b": 8.801, "c": 7.221, "beta": 123.76}, "sites": [["Sr", "4e", 0, 0.1305, 0.25], ["Ge", "4e", 0, 0.5868, 0.25], ["Se", "8f", 0.2224, 0.3998, 0.2384]], "relaxed_in": "r²SCAN+rVV10", "before_relaxation": {"source": "a calculated one from the Alexandria database", "space_group": "C2/c", "cell": {"a": 8.592, "b": 8.963, "c": 7.298, "beta": 123.81}, "sites": [["Sr", "4e", 0, 0.1304, 0.25], ["Ge", "4e", 0, 0.583, 0.25], ["Se", "8f", 0.2242, 0.3968, 0.2375]]}}, "values": {"formation_energy_eV_per_atom": -1.25, "energy_above_hull_meV_per_atom": 87, "cohesive_energy_eV_per_atom": 4.1, "band_gap_eV": 1.51, "gap_is_direct": false, "least_direct_gap_eV": 1.61, "density_g_per_cm3": 4.68, "volume_Å3_per_atom": 28.21, "magnetic_order": "none", "dimensions_of_bonding": 3, "is_polar": false, "nearest_neighbours_Å": {"Ge–Se": 2.55, "Sr–Se": 3.07}, "neighbours": {"Sr": "6 Se (2 at 3.07, 2 at 3.09 and 2 at 3.10 Å) [SrSe₆ octahedron, angles 79 to 98°]", "Ge": "4 Se (2 at 2.55 and 2 at 2.94 Å, the nearest two 100° apart) [GeSe₄, with angles of 89, 94, 100 and 175°]", "Se": "2 Ge at 2.55 and 2.94 Å and 3 Sr (1 at 3.07, 1 at 3.09 and 1 at 3.10 Å)"}, "shortest_distances_of_other_pairs_Å": {"Ge–Ge": 3.92}, "lowest_mixture_of_other_formulas": [{"formula": "Sr2Ge2Se5", "space_group": "P2_1/c", "share_of_atoms": 0.75, "formation_energy_eV_per_atom": -1.252, "structure_is_from": "the Materials Project"}, {"formula": "SrSe", "space_group": "Fm-3m", "share_of_atoms": 0.167, "formation_energy_eV_per_atom": -2.388, "structure_is_from": "the Materials Project"}, {"formula": "Ge", "share_of_atoms": 0.083}], "energy_above_that_mixture_meV_per_atom": 87}, "notes_on_the_results": {"notes": ["Through its 6 Se, Sr shares edges with 4 Sr and 3 Ge, and corners with 4 Sr (Sr–Se–Sr 170°) and 6 Ge. Through its 4 Se, Ge shares edges with 3 Sr and 2 Ge, and corners with 6 Sr.", "Another structure of this formula, one from OQMD in space group Pmc2_1, lies 45 meV per atom below the crystal. That structure has a formation energy of −1.295 eV per atom and 25.8 Å³ per atom, and is listed with 8 atoms in its primitive cell. On its own mesh of k-points, that structure's gap is 1.2 eV in r²SCAN+rVV10.", "No moments survive from a start with parallel spins.", "The band gap is indirect, from the zone-boundary point k = (0, 1, 0) to a point near k = (0.96, 0, −0.58). The least direct gap lies at a point near k = (0.05, 1, −0.23). Here k is in the reciprocal axes of the conventional cell."], "on_the_method": {"known_error": "On compounds with a large volume per atom in our tests, it missed measured formation enthalpies by 0.06 eV per atom and volumes by 1.7% on average. Its competing phases and elements may have used any of our builds. Put on one zero, their energies agreed within 0.13 meV per atom in nine of ten, but about one magnetic run in fifty ended in another state."}}, "run_times": {"relaxation_and_ground_state": ["The learned potential PET-MAD, first guess at the structure, which DFT may not use (8 atoms): 18 s on 4 vCPUs (AMD EPYC).", "r²SCAN+rVV10 single point, 2 runs (8 atoms): 12 s (45 k-points, spin-polarised) and 17 s (180 k-points) on 4 vCPUs (AMD EPYC).", "r²SCAN+rVV10 relaxation (8 atoms, 45 k-points, 7 steps): 20 s on 4 vCPUs (AMD EPYC).", "r²SCAN+rVV10 single point with band energies (8 atoms, 45 k-points, bands at 107 k-points): 11 s on 16 vCPUs (AMD EPYC).", "r²SCAN+rVV10 single point with band energies, 3 runs (8 atoms, 45 k-points): from 10 s (bands at 41 k-points) to 11 s (bands at 20 k-points) on 4 vCPUs (AMD EPYC), summing to 31 s.", "Together these used 9.5 vCPU-minutes."]}}